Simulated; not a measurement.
{"formula": "SrLaRh", "space_group": "R-3m", "property": "relaxed structure and formation energy", "method": {"name": "r²SCAN+rVV10", "program": "dft", "known_error": "On layered crystals in our tests, it missed measured formation enthalpies by 0.08 eV per atom and volumes by 1.9% on average. Its competing phases and elements may have used any of our builds. Put on one zero, their energies agreed within 0.13 meV per atom in nine of ten, but about one magnetic run in fifty ended in another state."}, "notes": ["A learned potential took the relaxation's first steps, and DFT finished it. No distortion of lower symmetry was looked for, except any that an order of spins or orbitals brings, so the crystal may be unstable against one.", "The hull is built from a list of measured and predicted phases of these elements, in the same method. Most of those were relaxed by a learned potential and then loosely by DFT, which in a few left the potential's cell as it was.", "In our tests the cohesive energies of 22 transition metals missed by 0.4 eV per atom on average, and a compound carries its elements' errors in proportion.", "The states at the Fermi level are averaged over about 0.1 eV."], "values": {"formation_energy_eV_per_atom": -0.391, "energy_above_hull_meV_per_atom": 127, "cohesive_energy_eV_per_atom": 4.39, "band_gap_eV": 0.0, "states_at_fermi_level_per_eV_per_atom": 0.46, "unenhanced_sommerfeld_coefficient_mJ_per_K2_per_mol_of_atoms": 1.09, "density_g_per_cm3": 5.28, "volume_Å3_per_atom": 34.56, "magnetic_order": "none", "dimensions_of_bonding": 2, "is_polar": false, "nearest_neighbours_Å": {"La–Rh": 2.75, "Sr–Rh": 3.06}, "neighbours": {"Sr": "3 Rh at 3.06 Å", "La": "3 Rh at 2.75 Å", "Rh": "3 La at 2.75 Å and 3 Sr at 3.06 Å"}, "lowest_mixture_of_other_formulas": [{"formula": "LaRh", "space_group": "P6_3/mmc", "share_of_atoms": 0.667, "formation_energy_eV_per_atom": -0.777, "structure_is_from": "Alexandria"}, {"formula": "Sr", "share_of_atoms": 0.333}], "energy_above_that_mixture_meV_per_atom": 127}, "structure": {"cell": {"a": 4.175, "c": 41.202}, "sites": [["Sr", "6c", 0, 0, 0.2119], ["La", "6c", 0, 0, 0.3767], ["Rh", "6c", 0, 0, 0.0757]], "relaxed_in": "r²SCAN+rVV10", "before_relaxation": {"source": "a calculated one from the Alexandria database", "space_group": "R-3m", "cell": {"a": 4.217, "c": 41.374}, "sites": [["Sr", "6c", 0, 0, 0.2118], ["La", "6c", 0, 0, 0.3767], ["Rh", "6c", 0, 0, 0.076]]}}, "notes_on_the_results": {"notes": ["The strongest bonds, judged by their lengths, form layers, and the shortest contact between those is La–La at 4.31 Å.", "The formation energy is relative to fcc Sr (ferromagnetic in r²SCAN+rVV10, unlike the real metal; the moments lower that metal by about 8 meV per Sr atom), double hcp La and fcc Rh.", "Another structure of this formula, one built by analogy with a form of LaMgRh, in space group Pnma, lies 65 meV per atom above the crystal.", "No lower state came from starting with parallel spins."]}, "run_times": {"relaxation_and_ground_state": ["The learned potential PET-MAD, first guess at the structure, which DFT may not use (6 atoms): 12 s on 4 vCPUs (AMD EPYC).", "r²SCAN+rVV10 single point, 4 runs (6 atoms): from 8 s (169 k-points, light settings) to 14 s (64 k-points, spin-polarised) on 4 vCPUs (AMD EPYC), summing to 45 s.", "r²SCAN+rVV10 relaxation, 2 runs (6 atoms, 5 steps): 11 s (196 k-points) and 20 s (432 k-points) on 16 vCPUs (AMD EPYC).", "r²SCAN+rVV10 single point with band energies (6 atoms, 256 k-points, bands at 111 k-points): 13 s on 16 vCPUs (AMD EPYC).", "Together these used 16 vCPU-minutes."]}}